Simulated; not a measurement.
{"formula": "Fe2V2O7", "space_group": "C2/m", "property": "infrared spectrum", "method": {"name": "r²SCAN+U (U = 2.5 eV on Fe and 1 eV on V), from the harmonic vibrations at Γ and the Born charges, with those charges from Berry phases, and with the electronic permittivity in HSE06", "program": "dft", "known_error": "In our tests of r²SCAN on 200 measured infrared and Raman lines of 41 crystals, half of the frequencies were within 1.6% and nine in ten within 7%, soft ones worst, but no intensity was compared with a measurement; none of those tests was on a magnet."}, "notes": ["In our tests HSE06's electronic permittivity was 5% below the measured one in MnO, and 7 to 25% below PBEsol+U's in four oxides.", "By symmetry, the optical modes are 8Ag + 7Bg, seen in Raman spectra alone; and 6Au + 9Bu, seen in infrared spectra alone.", "Only a few kinds of bond are examined in naming a mode's motion, so it may also stretch others.", "The lines are at their harmonic, transverse frequencies. Stability away from Γ wasn't calculated. Intensities are areas, averaged over directions and for a mole of the formula as it's written. A relative one has the largest as 100, and is null where symmetry forbids the line. Brackets give the direction of the field that is absorbed. Only the main shares of the kinetic energy are given.", "The remaining notes are on the crystal's structure and ground state.", "In our tests on oxides, the gap in r²SCAN with a U missed measured ones by 0.5 eV on average, and was about as often too wide as too narrow.", "r²SCAN+U can choose the wrong magnetic order, or give one to a crystal that really has none."], "caution": "Some of these results are doubtful; see the notes after them.", "values": {"infrared_active_lines": 15, "strongest_line_cm-1": 729, "its_intensity_km_per_mol": 3964, "total_intensity_km_per_mol": 16899, "highest_polar_longitudinal_frequency_cm-1": 1002, "lines": [{"frequency_cm-1": 75, "symmetry": "Bu (⊥ b)", "relative_intensity": 24, "raman_active": false, "kinetic_energy": "O 67%, V 30%", "motion": "bends V₂O₇ groups"}, {"frequency_cm-1": 103, "symmetry": "Bg", "relative_intensity": null, "raman_active": true, "kinetic_energy": "Fe 95%"}, {"frequency_cm-1": 109, "symmetry": "Au (∥ b)", "relative_intensity": 7, "raman_active": false, "kinetic_energy": "O 77%, Fe 18%", "motion": "bends V₂O₇ groups"}, {"frequency_cm-1": 122, "symmetry": "Bg", "relative_intensity": null, "raman_active": true, "kinetic_energy": "O 74%, V 21%", "motion": "turns V₂O₇ groups"}, {"frequency_cm-1": 155, "symmetry": "Bu (⊥ b)", "relative_intensity": 14, "raman_active": false, "kinetic_energy": "Fe 52%, O 32%, V 17%"}, {"frequency_cm-1": 180, "symmetry": "Ag", "relative_intensity": null, "raman_active": true, "kinetic_energy": "Fe 73%, O 16%"}, {"frequency_cm-1": 183, "symmetry": "Au (∥ b)", "relative_intensity": 0, "raman_active": false, "kinetic_energy": "O 94%", "motion": "bends V₂O₇ groups"}, {"frequency_cm-1": 197, "symmetry": "Bu (⊥ b)", "relative_intensity": 21, "raman_active": false, "kinetic_energy": "Fe 58%, O 29%", "motion": "stretches Fe–O"}, {"frequency_cm-1": 200, "symmetry": "Bg", "relative_intensity": null, "raman_active": true, "kinetic_energy": "Fe 82%"}, {"frequency_cm-1": 252, "symmetry": "Ag", "relative_intensity": null, "raman_active": true, "kinetic_energy": "O 71%, Fe 21%"}, {"frequency_cm-1": 269, "symmetry": "Bu (⊥ b)", "relative_intensity": 16, "raman_active": false, "kinetic_energy": "O 88%", "motion": "bends V₂O₇ groups"}, {"frequency_cm-1": 271, "symmetry": "Au (∥ b)", "relative_intensity": 7, "raman_active": false, "kinetic_energy": "O 45%, Fe 40%", "motion": "stretches Fe–O"}, {"frequency_cm-1": 286, "symmetry": "Bg", "relative_intensity": null, "raman_active": true, "kinetic_energy": "O 94%", "motion": "bends V₂O₇ groups"}, {"frequency_cm-1": 287, "symmetry": "Ag", "relative_intensity": null, "raman_active": true, "kinetic_energy": "O 77%, V 21%", "motion": "bends V₂O₇ groups"}, {"frequency_cm-1": 314, "symmetry": "Bu (⊥ b)", "relative_intensity": 11, "raman_active": false, "kinetic_energy": "O 76%, V 18%", "motion": "bends V₂O₇ groups"}, {"frequency_cm-1": 333, "symmetry": "Bg", "relative_intensity": null, "raman_active": true, "kinetic_energy": "O 49%, V 40%", "motion": "turns V₂O₇ groups"}, {"frequency_cm-1": 335, "symmetry": "Ag", "relative_intensity": null, "raman_active": true, "kinetic_energy": "O 60%, V 39%", "motion": "bends V₂O₇ groups"}, {"frequency_cm-1": 356, "symmetry": "Au (∥ b)", "relative_intensity": 0, "raman_active": false, "kinetic_energy": "O 93%", "motion": "bends V₂O₇ groups"}, {"frequency_cm-1": 372, "symmetry": "Ag", "relative_intensity": null, "raman_active": true, "kinetic_energy": "O 64%, V 34%", "motion": "bends V₂O₇ groups"}, {"frequency_cm-1": 392, "symmetry": "Bg", "relative_intensity": null, "raman_active": true, "kinetic_energy": "O 96%", "motion": "bends V₂O₇ groups"}, {"frequency_cm-1": 420, "symmetry": "Bu (⊥ b)", "relative_intensity": 14, "raman_active": false, "kinetic_energy": "O 90%", "motion": "bends V₂O₇ groups"}, {"frequency_cm-1": 471, "symmetry": "Au (∥ b)", "relative_intensity": 2, "raman_active": false, "kinetic_energy": "O 96%", "motion": "bends V₂O₇ groups"}, {"frequency_cm-1": 487, "symmetry": "Ag", "relative_intensity": null, "raman_active": true, "kinetic_energy": "V 51%, O 49%", "motion": "stretches V–O"}, {"frequency_cm-1": 627, "symmetry": "Bu (⊥ b)", "relative_intensity": 88, "raman_active": false, "kinetic_energy": "O 92%", "motion": "stretches V–O"}, {"frequency_cm-1": 729, "symmetry": "Au (∥ b)", "relative_intensity": 100, "raman_active": false, "kinetic_energy": "O 61%, V 39%", "motion": "stretches V–O antisymmetrically"}, {"frequency_cm-1": 736, "symmetry": "Bu (⊥ b)", "relative_intensity": 97, "raman_active": false, "kinetic_energy": "O 58%, V 41%", "motion": "stretches V–O antisymmetrically"}, {"frequency_cm-1": 773, "symmetry": "Ag", "relative_intensity": null, "raman_active": true, "kinetic_energy": "O 74%, V 26%", "motion": "stretches V–O"}, {"frequency_cm-1": 829, "symmetry": "Bg", "relative_intensity": null, "raman_active": true, "kinetic_energy": "O 69%, V 30%", "motion": "stretches V–O antisymmetrically"}, {"frequency_cm-1": 845, "symmetry": "Ag", "relative_intensity": null, "raman_active": true, "kinetic_energy": "O 90%", "motion": "stretches V–O"}, {"frequency_cm-1": 889, "symmetry": "Bu (⊥ b)", "relative_intensity": 25, "raman_active": false, "kinetic_energy": "O 99%", "motion": "stretches V–O"}]}, "structure": {"cell": {"a": 6.408, "b": 8.749, "c": 4.922, "beta": 101.19}, "sites": [["Fe", "4g", 0, 0.3108, 0], ["V", "4i", 0.247, 0, 0.3979], ["O", "2c", 0, 0, 0.5], ["O", "4i", 0.4163, 0, 0.7199], ["O", "8j", 0.2367, 0.1638, 0.2062]], "relaxed_in": "r²SCAN+U (U = 2.5 eV on Fe and 1 eV on V)", "starting_structure": "a calculated one from the Open Quantum Materials Database"}, "ground_state": {"method": "r²SCAN+U", "program": "dft", "energy_above_hull_meV_per_atom": 33, "magnetic_order": "antiferromagnetic"}, "notes_on_the_results": {"notes": ["The second strongest line, at 736 cm⁻¹, is 97% as strong as the strongest, so a small error could make them change places.", "The Born charges, as means over directions and each element's atoms, are 2.87 for Fe, 5.55 for V and −2.41 for O. A line's dipole needn't follow from the mean Born charges, since their principal values run from −8.00 to −0.60 for O."]}, "run_times": {"this_property": ["r²SCAN+U finite-difference Γ-point phonons with their ground state, 2 runs (22 atoms, spin-polarised): 18 min (96 k-points) and 80 min (336 k-points) on 16 vCPUs (Intel Xeon).", "r²SCAN+U single point with Berry-phase polarisation, 21 runs (22 atoms, 196 k-points, spin-polarised): 24 s to 5.6 min each on 16 vCPUs, summing to 48 min.", "HSE06 single point (22 atoms, 32 k-points, spin-polarised): 6.0 min on 16 vCPUs (Intel Xeon).", "HSE06 DFPT permittivity and Born charges with their ground state (22 atoms, 32 k-points, further k-points of its own for the field's response, spin-polarised): 8.0 min on 32 vCPUs (Intel Xeon).", "Together these used 45 vCPU-hours."]}}